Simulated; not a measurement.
{"material": "Li(110) on N-ended Ta₂N(11−21) (ε-Fe₂N structure)", "family": "metal films on conducting carbides and nitrides", "design": {"metal": "Li(110)", "substrate": "Ta2N(11-21):N"}, "interface": "Li(110) on N-ended Ta₂N(11−21) (ε-Fe₂N structure)", "metal_structure": "bcc", "model": "A clean film on a clean face, at 0 K. It is strained to a common cell with at least six of its atoms to a layer, and never to a smaller one or a multiple of that, even where the two lattices match, so it usually meets the face at many different sites. The work of adhesion is the work to part them, or twice the metal's surface energy if that is less. The contact angle follows from it by the Young–Dupré equation.", "method": "r²SCAN+rVV10 with PAW at 450 eV, in the DFT code. The learned potential PET-MAD searched for the face's reconstruction and the film's placing, and DFT relaxed the lowest that it found, with the ceramic's lower half held and the film's outer layers rigid. There is no dipole correction. Each material's crystal and surface energy, and an insulator's band edges, were calculated once beforehand, and aren't among this design's timed runs.", "check_against_measurements": {"summary": "The work of adhesion was compared with published wetting, mostly read at second hand (Samsonov 1980, Xiao 1996, Nicholas 1998, Frage 2002, and others). Nearly all is of liquid drops, whose works were divided by 0.78, the median ratio of the liquids' measured tensions to the calculated surface energies. Only six pairs on these crystals were scored, too few for a verdict. Changes between Ag, Cu, Co and Ni on TiN were 0.89 J/m² off, against 1.68 for predicting none. The one change of substrate was 2.7 J/m² off, against a single doubtful angle for Co on ZrN, so the least change is supported only for a change of metal. On TiN and TiC, Ag, Cu, Co and Sn came out 0.5 to 1.2 J/m² too high. Pairs that reacted in the laboratory or were disputed were left out, though some are allowed here, such as Co on TiC. The angle was not scored, and the height is unchecked. Those six are all on the rock salt structure. Two that were found later, Cu on Mo₂C and Ag on Ti₂SnC, were missed by 0.1 and 0.2 J/m². The second was calculated to wet fully, so its value is just twice silver's surface energy. The other structures are unchecked, as are films of Sb, Bi and compounds.", "properties": {"work of adhesion": {"bar": "missed, with an error in a change of 1.30 J/m² where at most 0.45 was allowed, on 4 independent changes where 8 were needed", "least_change_taken_as_resolved": "1.5 J/m²"}}}, "warnings": ["This face's ending names its highest atoms, or an ionic crystal's highest cation, which needn't make up its whole outer plane."], "work_of_adhesion_J_per_m2": 1.1, "work_to_part_J_per_m2": 2.04, "work_to_part_before_sides_relax_J_per_m2": 2.26, "work_to_part_by_PET_MAD_J_per_m2": 1.97, "given_back_as_sides_relax_J_per_m2": {"film": 0.09, "ceramic": 0.13}, "contact_angle_degrees": 0, "metal_surface_energy_J_per_m2": 0.55, "ceramic_surface_energy_mean_of_both_faces_J_per_m2": 2.89, "first_layer_above_highest_ceramic_atom_angstrom": 1.25, "first_layer_to_nearest_ceramic_atom": {"Li–Ta": {"least_angstrom": 2.87, "mean_angstrom": 2.97, "film_atoms": 6, "film_atoms_near_the_least": 6, "near_means_within_angstrom": 0.35}, "Li–N": {"least_angstrom": 1.85, "mean_angstrom": 1.99, "film_atoms": 6, "film_atoms_near_the_least": 6, "near_means_within_angstrom": 0.35}}, "in_the_top_angstrom_of_a_cell_of_the_bare_face": "4 N and 3 Ta", "area_angstrom2": 51.1, "film_principal_strains": [0.0467, -0.0474], "angle_as_laid_between_film_shortest_in_plane_bond_and_face_shortest_repeat_degrees": 24.0, "k_mesh": [4, 4, 1], "crystals": ["Ta₂N is indexed in P-31m, with a = 5.279 Å, c = 4.921 Å, as DFT relaxed it. It started from the Materials Project's entry mp-1079438, which PET-MAD relaxed first."], "structure_relaxed_by_PET_MAD": {"cell_angstrom": [[7.217, 0.0, 0.0], [1.424, 7.075, 0.0], [0.0, 0.0, 27.837]], "elements": ["Ta", "Ta", "Ta", "N", "Ta", "Ta", "Ta", "N", "N", "Ta", "Ta", "Ta", "N", "Ta", "Ta", "Ta", "N", "N", "Ta", "Ta", "Ta", "N", "Ta", "Ta", "Ta", "N", "N", "Ta", "Ta", "Ta", "N", "Ta", "Ta", "Ta", "N", "N", "Li", "Li", "Li", "Li", "Li", "Li", "Li", "Li", "Li", "Li", "Li", "Li", "Li", "Li", "Li", "Li", "Li", "Li", "Li", "Li", "Li", "Li", "Li", "Li"], "positions_angstrom": [[5.106, 4.09, 5.674], [3.019, 6.564, 5.656], [6.937, 1.785, 5.663], [1.862, 1.575, 5.519], [2.045, 3.654, 5.948], [3.994, 1.327, 5.938], [7.42, 6.055, 5.875], [7.181, 3.943, 5.5], [3.555, 4.91, 6.831], [1.729, 1.43, 7.822], [7.042, 3.779, 7.852], [5.095, 6.152, 7.803], [7.208, 5.921, 7.96], [5.968, 0.986, 8.215], [2.098, 5.686, 8.199], [4.06, 3.332, 8.212], [3.608, 6.893, 9.187], [7.47, 2.177, 9.187], [7.062, 5.789, 10.143], [3.643, 1.091, 10.168], [1.71, 3.395, 10.177], [3.843, 3.195, 10.376], [4.079, 5.288, 10.536], [5.976, 2.88, 10.595], [0.676, 0.53, 10.531], [7.59, 4.16, 13.631], [5.618, 6.585, 11.474], [3.686, 2.983, 12.516], [1.738, 5.353, 12.599], [5.684, 0.65, 12.482], [0.581, 0.384, 12.724], [0.875, 2.487, 12.737], [2.703, 0.156, 12.882], [5.991, 4.896, 12.759], [4.205, 1.415, 13.738], [3.813, 5.083, 12.782], [5.637, 2.551, 14.674], [7.903, 4.647, 15.379], [9.107, 7.408, 14.75], [10.077, 2.074, 15.072], [11.066, 5.036, 14.801], [6.014, 7.056, 15.061], [4.444, 1.995, 17.581], [5.704, 4.656, 17.33], [7.78, 6.725, 17.518], [7.705, 2.239, 17.314], [9.739, 4.313, 17.55], [10.987, 6.957, 17.211], [6.103, 2.121, 19.881], [7.78, 4.479, 19.881], [9.458, 6.837, 19.881], [9.711, 2.121, 19.881], [11.389, 4.479, 19.881], [5.85, 6.837, 19.881], [4.298, 2.121, 22.337], [5.976, 4.479, 22.337], [7.654, 6.837, 22.337], [7.907, 2.121, 22.337], [9.584, 4.479, 22.337], [11.262, 6.837, 22.337]]}, "structure_relaxed_by_DFT": {"cell_angstrom": [[7.217, 0.0, 0.0], [1.424, 7.075, 0.0], [0.0, 0.0, 27.837]], "elements": ["Ta", "Ta", "Ta", "N", "Ta", "Ta", "Ta", "N", "N", "Ta", "Ta", "Ta", "N", "Ta", "Ta", "Ta", "N", "N", "Ta", "Ta", "Ta", "N", "Ta", "Ta", "Ta", "N", "N", "Ta", "Ta", "Ta", "N", "Ta", "Ta", "Ta", "N", "N", "Li", "Li", "Li", "Li", "Li", "Li", "Li", "Li", "Li", "Li", "Li", "Li", "Li", "Li", "Li", "Li", "Li", "Li", "Li", "Li", "Li", "Li", "Li", "Li"], "positions_angstrom": [[5.106, 4.09, 5.674], [3.019, 6.564, 5.656], [6.937, 1.785, 5.663], [1.862, 1.575, 5.519], [2.045, 3.654, 5.948], [3.994, 1.327, 5.938], [7.42, 6.055, 5.875], [7.181, 3.943, 5.5], [3.555, 4.91, 6.831], [1.729, 1.43, 7.822], [7.042, 3.779, 7.852], [5.095, 6.152, 7.803], [7.208, 5.921, 7.96], [5.968, 0.986, 8.215], [2.098, 5.686, 8.199], [4.06, 3.332, 8.212], [3.608, 6.893, 9.187], [7.47, 2.177, 9.187], [7.051, 5.777, 10.131], [3.664, 1.078, 10.151], [1.72, 3.403, 10.175], [3.838, 3.192, 10.4], [4.077, 5.3, 10.53], [5.969, 2.891, 10.568], [0.69, 0.551, 10.531], [7.666, 4.254, 13.602], [5.617, 6.584, 11.467], [3.702, 2.998, 12.522], [1.741, 5.376, 12.574], [5.671, 0.686, 12.448], [0.566, 0.394, 12.738], [0.832, 2.509, 12.75], [2.666, 0.169, 12.831], [6.013, 4.874, 12.727], [4.206, 1.391, 13.731], [3.825, 5.098, 12.748], [5.533, 2.489, 14.773], [7.837, 4.472, 15.429], [9.098, 7.431, 14.786], [10.042, 2.01, 15.074], [11.087, 5.038, 14.782], [5.994, 7.022, 15.041], [4.418, 1.954, 17.598], [5.678, 4.588, 17.366], [7.737, 6.677, 17.492], [7.688, 2.163, 17.348], [9.738, 4.259, 17.527], [11.013, 6.918, 17.245], [6.099, 2.106, 19.849], [7.777, 4.465, 19.849], [9.454, 6.823, 19.849], [9.708, 2.106, 19.849], [11.385, 4.465, 19.849], [5.846, 6.823, 19.849], [4.295, 2.106, 22.305], [5.973, 4.465, 22.305], [7.65, 6.823, 22.305], [7.903, 2.106, 22.305], [9.581, 4.465, 22.305], [11.259, 6.823, 22.305]]}, "work_of_adhesion_is_capped": "The calculated work to part is larger than the metal's own work of cohesion, so the work of adhesion is the latter. The work to part is the interface's, and a margin of under about 0.1 J/m² doesn't settle which would break first.", "run_times": ["search of a film's placings with PET-MAD (60 atoms): 45 s on 16 vCPUs (AMD EPYC).", "r²SCAN+rVV10 relaxation of a slab, 5 runs (24 to 60 atoms): 22 to 193 s each on 16 vCPUs (AMD EPYC, Intel Xeon)."]}